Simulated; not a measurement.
{"formula": "BiGaO3", "space_group": "Pcca", "property": "shifts of the vibrations at Γ with pressure", "method": {"name": "harmonic modes at Γ, from force constants by perturbation theory in r²SCAN, in cells with 2% less and more volume, with the shape and atoms relaxed", "program": "The DFT code, with our own scripts for the modes and their slopes", "known_error": "In our tests on 14 insulators without moments, half of 62 measured slopes, all under 10 cm⁻¹ per GPa, were met within 0.4, and nine in ten within 1.1."}, "notes": ["A Grüneisen parameter is −d ln ν/d ln V, and a slope is that times the frequency over the bulk modulus, both at zero pressure and 0 K.", "Under 50 cm⁻¹ neither a Grüneisen parameter nor a slope counts as a value, since a small error in the forces can change them much.", "In our tests, two codes' Grüneisen parameters differed by up to 0.15 for lines above 170 cm⁻¹, and mostly by up to 0.4 for those from 90 to 150, and none under 90 was compared. For a line near 90 cm⁻¹ that pressure softens fast, they were −5.9 and −4.4.", "Polar modes are taken at their transverse frequencies.", "The vibrations are calculated without spin–orbit coupling, which can shift them with such heavy atoms.", "The remaining notes are on the crystal's structure and ground state.", "The measured crystal that matches it was made under high pressure, and may be only metastable at normal pressure.", "With spin–orbit coupling a gap in r²SCAN is usually too narrow, so it needn't be nearer the real one than the gap without."], "caution": "Some of these results are doubtful; see the notes after them.", "values": {"highest_mode_slope_cm-1_per_GPa": 4.7, "highest_mode_gruneisen_parameter": 0.57, "least_gruneisen_parameter_of_modes_from_50_cm-1": -3.6, "modes": [{"frequency_cm-1": 20, "symmetry": "B3u", "allowed_in": "infrared", "gruneisen_parameter": null, "slope_cm-1_per_GPa": null, "kinetic_energy_and_motion": "Bi 61%, O 28%"}, {"frequency_cm-1": 38, "symmetry": "B3g", "allowed_in": "Raman", "gruneisen_parameter": null, "slope_cm-1_per_GPa": null, "kinetic_energy_and_motion": "O 45%, Bi 29%, Ga 26%"}, {"frequency_cm-1": 53, "symmetry": "B2u", "allowed_in": "infrared", "gruneisen_parameter": -3.6, "slope_cm-1_per_GPa": -2.1, "kinetic_energy_and_motion": "Bi 73%, O 20%"}, {"frequency_cm-1": 69, "symmetry": "B3g", "allowed_in": "Raman", "gruneisen_parameter": -0.1, "slope_cm-1_per_GPa": -0.1, "kinetic_energy_and_motion": "Bi 67%, Ga 20%"}, {"frequency_cm-1": 74, "symmetry": "B2g", "allowed_in": "Raman", "gruneisen_parameter": 1.8, "slope_cm-1_per_GPa": 1.5, "kinetic_energy_and_motion": "Bi 99%"}, {"frequency_cm-1": 79, "symmetry": "B3u", "allowed_in": "infrared", "gruneisen_parameter": 0.9, "slope_cm-1_per_GPa": 0.8, "kinetic_energy_and_motion": "O 39%, Bi 32%, Ga 29%"}, {"frequency_cm-1": 87, "symmetry": "Au", "allowed_in": "neither Raman nor infrared", "gruneisen_parameter": 1.6, "slope_cm-1_per_GPa": 1.5, "kinetic_energy_and_motion": "Bi 89%"}, {"frequency_cm-1": 90, "symmetry": "B2u", "allowed_in": "infrared", "gruneisen_parameter": -1.5, "slope_cm-1_per_GPa": -1.5, "kinetic_energy_and_motion": "O 71%, Bi 19%"}, {"frequency_cm-1": 108, "symmetry": "B1g", "allowed_in": "Raman", "gruneisen_parameter": 1.2, "slope_cm-1_per_GPa": 1.4, "kinetic_energy_and_motion": "Ga 45%, Bi 44%"}, {"frequency_cm-1": 112, "symmetry": "B3g", "allowed_in": "Raman", "gruneisen_parameter": -1.7, "slope_cm-1_per_GPa": -2.2, "kinetic_energy_and_motion": "O 72%, Ga 22%"}, {"frequency_cm-1": 123, "symmetry": "B3g", "allowed_in": "Raman", "gruneisen_parameter": 0.1, "slope_cm-1_per_GPa": 0.1, "kinetic_energy_and_motion": "Bi 86%"}, {"frequency_cm-1": 124, "symmetry": "Ag", "allowed_in": "Raman", "gruneisen_parameter": 0.8, "slope_cm-1_per_GPa": 1.1, "kinetic_energy_and_motion": "Bi 79%, Ga 16%"}, {"frequency_cm-1": 128, "symmetry": "B2g", "allowed_in": "Raman", "gruneisen_parameter": 0.1, "slope_cm-1_per_GPa": 0.1, "kinetic_energy_and_motion": "Bi 87%"}, {"frequency_cm-1": 129, "symmetry": "B3u", "allowed_in": "infrared", "gruneisen_parameter": -2.0, "slope_cm-1_per_GPa": -2.9, "kinetic_energy_and_motion": "O 65%, Ga 19%, Bi 16%"}, {"frequency_cm-1": 153, "symmetry": "B1u", "allowed_in": "infrared", "gruneisen_parameter": 0.2, "slope_cm-1_per_GPa": 0.4, "kinetic_energy_and_motion": "Ga 54%, Bi 31%, O 15%"}, {"frequency_cm-1": 166, "symmetry": "B2g", "allowed_in": "Raman", "gruneisen_parameter": 0.9, "slope_cm-1_per_GPa": 1.8, "kinetic_energy_and_motion": "O 51%, Ga 46%"}, {"frequency_cm-1": 178, "symmetry": "B1g", "allowed_in": "Raman", "gruneisen_parameter": 0.38, "slope_cm-1_per_GPa": 0.8, "kinetic_energy_and_motion": "Bi 54%, Ga 32%"}, {"frequency_cm-1": 182, "symmetry": "B2u", "allowed_in": "infrared", "gruneisen_parameter": 0.49, "slope_cm-1_per_GPa": 1.0, "kinetic_energy_and_motion": "O 60%, Bi 21%, Ga 19%"}, {"frequency_cm-1": 184, "symmetry": "B3u", "allowed_in": "infrared", "gruneisen_parameter": 0.27, "slope_cm-1_per_GPa": 0.6, "kinetic_energy_and_motion": "O 74%, Ga 21%"}, {"frequency_cm-1": 201, "symmetry": "B2g", "allowed_in": "Raman", "gruneisen_parameter": 0.72, "slope_cm-1_per_GPa": 1.6, "kinetic_energy_and_motion": "O 72%, Ga 26%"}, {"frequency_cm-1": 220, "symmetry": "Ag", "allowed_in": "Raman", "gruneisen_parameter": 0.07, "slope_cm-1_per_GPa": 0.2, "kinetic_energy_and_motion": "Ga 44%, O 38%, Bi 18%"}, {"frequency_cm-1": 223, "symmetry": "Au", "allowed_in": "neither Raman nor infrared", "gruneisen_parameter": -0.04, "slope_cm-1_per_GPa": -0.1, "kinetic_energy_and_motion": "Ga 86%"}, {"frequency_cm-1": 227, "symmetry": "B3g", "allowed_in": "Raman", "gruneisen_parameter": 1.1, "slope_cm-1_per_GPa": 2.8, "kinetic_energy_and_motion": "O 69%, Ga 28%"}, {"frequency_cm-1": 238, "symmetry": "B3u", "allowed_in": "infrared", "gruneisen_parameter": 0.76, "slope_cm-1_per_GPa": 2.0, "kinetic_energy_and_motion": "Ga 60%, O 20%, Bi 20%"}, {"frequency_cm-1": 238, "symmetry": "B2u", "allowed_in": "infrared", "gruneisen_parameter": 1.05, "slope_cm-1_per_GPa": 2.8, "kinetic_energy_and_motion": "Ga 54%, O 25%, Bi 21%"}, {"frequency_cm-1": 239, "symmetry": "B3g", "allowed_in": "Raman", "gruneisen_parameter": 1.05, "slope_cm-1_per_GPa": 2.8, "kinetic_energy_and_motion": "Ga 76%, O 17%"}, {"frequency_cm-1": 240, "symmetry": "B1u", "allowed_in": "infrared", "gruneisen_parameter": -0.3, "slope_cm-1_per_GPa": -0.8, "kinetic_energy_and_motion": "O 86%"}, {"frequency_cm-1": 255, "symmetry": "B1g", "allowed_in": "Raman", "gruneisen_parameter": -0.2, "slope_cm-1_per_GPa": -0.6, "kinetic_energy_and_motion": "O 97%"}, {"frequency_cm-1": 272, "symmetry": "B2g", "allowed_in": "Raman", "gruneisen_parameter": 1.22, "slope_cm-1_per_GPa": 3.7, "kinetic_energy_and_motion": "Ga 71%, O 20%"}, {"frequency_cm-1": 289, "symmetry": "Au", "allowed_in": "neither Raman nor infrared", "gruneisen_parameter": 0.12, "slope_cm-1_per_GPa": 0.4, "kinetic_energy_and_motion": "O 94%"}, {"frequency_cm-1": 291, "symmetry": "Ag", "allowed_in": "Raman", "gruneisen_parameter": 0.05, "slope_cm-1_per_GPa": 0.2, "kinetic_energy_and_motion": "O 88%"}, {"frequency_cm-1": 301, "symmetry": "B1u", "allowed_in": "infrared", "gruneisen_parameter": 0.72, "slope_cm-1_per_GPa": 2.4, "kinetic_energy_and_motion": "O 96%"}, {"frequency_cm-1": 337, "symmetry": "B2u", "allowed_in": "infrared", "gruneisen_parameter": 0.32, "slope_cm-1_per_GPa": 1.2, "kinetic_energy_and_motion": "O 53%, Ga 46%"}, {"frequency_cm-1": 342, "symmetry": "B3u", "allowed_in": "infrared", "gruneisen_parameter": 0.87, "slope_cm-1_per_GPa": 3.4, "kinetic_energy_and_motion": "O 81%, Ga 18%"}, {"frequency_cm-1": 357, "symmetry": "Ag", "allowed_in": "Raman", "gruneisen_parameter": 0.97, "slope_cm-1_per_GPa": 3.9, "kinetic_energy_and_motion": "O 74%, Ga 26%"}, {"frequency_cm-1": 367, "symmetry": "B1g", "allowed_in": "Raman", "gruneisen_parameter": 0.55, "slope_cm-1_per_GPa": 2.3, "kinetic_energy_and_motion": "O 90%"}, {"frequency_cm-1": 388, "symmetry": "B2g", "allowed_in": "Raman", "gruneisen_parameter": 0.49, "slope_cm-1_per_GPa": 2.2, "kinetic_energy_and_motion": "O 72%, Ga 28%"}, {"frequency_cm-1": 393, "symmetry": "Au", "allowed_in": "neither Raman nor infrared", "gruneisen_parameter": 1.2, "slope_cm-1_per_GPa": 5.3, "kinetic_energy_and_motion": "O 93%"}, {"frequency_cm-1": 395, "symmetry": "B2u", "allowed_in": "infrared", "gruneisen_parameter": 0.87, "slope_cm-1_per_GPa": 3.9, "kinetic_energy_and_motion": "O 67%, Ga 32%"}, {"frequency_cm-1": 416, "symmetry": "B3g", "allowed_in": "Raman", "gruneisen_parameter": 0.96, "slope_cm-1_per_GPa": 4.5, "kinetic_energy_and_motion": "O 94%"}, {"frequency_cm-1": 421, "symmetry": "B2g", "allowed_in": "Raman", "gruneisen_parameter": 0.73, "slope_cm-1_per_GPa": 3.5, "kinetic_energy_and_motion": "O 86%"}, {"frequency_cm-1": 435, "symmetry": "B1g", "allowed_in": "Raman", "gruneisen_parameter": 0.85, "slope_cm-1_per_GPa": 4.2, "kinetic_energy_and_motion": "O 100%"}, {"frequency_cm-1": 450, "symmetry": "Ag", "allowed_in": "Raman", "gruneisen_parameter": 0.93, "slope_cm-1_per_GPa": 4.7, "kinetic_energy_and_motion": "O 99%"}, {"frequency_cm-1": 518, "symmetry": "B1u", "allowed_in": "infrared", "gruneisen_parameter": 0.67, "slope_cm-1_per_GPa": 3.9, "kinetic_energy_and_motion": "O 98%"}, {"frequency_cm-1": 542, "symmetry": "Au", "allowed_in": "neither Raman nor infrared", "gruneisen_parameter": 1.0, "slope_cm-1_per_GPa": 6.1, "kinetic_energy_and_motion": "O 97%"}, {"frequency_cm-1": 591, "symmetry": "B3u", "allowed_in": "infrared", "gruneisen_parameter": 1.11, "slope_cm-1_per_GPa": 7.4, "kinetic_energy_and_motion": "O 87%; stretches Ga–O"}, {"frequency_cm-1": 596, "symmetry": "B1u", "allowed_in": "infrared", "gruneisen_parameter": 0.82, "slope_cm-1_per_GPa": 5.5, "kinetic_energy_and_motion": "O 93%; stretches Ga–O"}, {"frequency_cm-1": 603, "symmetry": "B2u", "allowed_in": "infrared", "gruneisen_parameter": 1.08, "slope_cm-1_per_GPa": 7.3, "kinetic_energy_and_motion": "O 89%; stretches Ga–O"}, {"frequency_cm-1": 640, "symmetry": "B3g", "allowed_in": "Raman", "gruneisen_parameter": 0.97, "slope_cm-1_per_GPa": 7.0, "kinetic_energy_and_motion": "O 89%; stretches Ga–O"}, {"frequency_cm-1": 644, "symmetry": "B1g", "allowed_in": "Raman", "gruneisen_parameter": 0.73, "slope_cm-1_per_GPa": 5.3, "kinetic_energy_and_motion": "O 91%; stretches Ga–O"}, {"frequency_cm-1": 646, "symmetry": "B2g", "allowed_in": "Raman", "gruneisen_parameter": 1.26, "slope_cm-1_per_GPa": 9.1, "kinetic_energy_and_motion": "O 91%; stretches Ga–O"}, {"frequency_cm-1": 649, "symmetry": "B3u", "allowed_in": "infrared", "gruneisen_parameter": 0.73, "slope_cm-1_per_GPa": 5.3, "kinetic_energy_and_motion": "O 91%; stretches Ga–O"}, {"frequency_cm-1": 651, "symmetry": "B3g", "allowed_in": "Raman", "gruneisen_parameter": 0.99, "slope_cm-1_per_GPa": 7.2, "kinetic_energy_and_motion": "O 92%; stretches Ga–O"}, {"frequency_cm-1": 675, "symmetry": "Ag", "allowed_in": "Raman", "gruneisen_parameter": 0.81, "slope_cm-1_per_GPa": 6.1, "kinetic_energy_and_motion": "O 97%; stretches Ga–O"}, {"frequency_cm-1": 686, "symmetry": "Au", "allowed_in": "neither Raman nor infrared", "gruneisen_parameter": 0.5, "slope_cm-1_per_GPa": 3.9, "kinetic_energy_and_motion": "O 93%; stretches Ga–O"}, {"frequency_cm-1": 724, "symmetry": "B1u", "allowed_in": "infrared", "gruneisen_parameter": 0.54, "slope_cm-1_per_GPa": 4.4, "kinetic_energy_and_motion": "O 99%; stretches Ga–O"}, {"frequency_cm-1": 738, "symmetry": "B1g", "allowed_in": "Raman", "gruneisen_parameter": 0.57, "slope_cm-1_per_GPa": 4.7, "kinetic_energy_and_motion": "O 98%; stretches Ga–O"}], "bulk_modulus_GPa": 89, "percent_change_of_axes_for_1_percent_of_volume": {"a": 0.3, "b": 0.07, "c": 0.63}}, "structure": {"cell": {"a": 5.433, "b": 5.14, "c": 9.969}, "sites": [["Bi", "4d", 0.25, 0, 0.1106], ["Ga", "4e", 0.25, 0.5, 0.3573], ["O", "4c", 0, 0.3624, 0.25], ["O", "8f", 0.0973, 0.2311, 0.9479]], "relaxed_in": "r²SCAN", "starting_structure": "a measured one from the Crystallography Open Database"}, "ground_state": {"method": "r²SCAN", "program": "dft", "energy_above_hull_meV_per_atom": 16, "magnetic_order": "none"}, "notes_on_the_results": {"notes": ["In its harmonic spectrum, by frozen waves, a mode at Γ or on the zone's boundary is too soft, beside the calculation's noise, to be sure of its frequency or that it's real.", "The remaining notes are on the crystal's structure and ground state.", "Only estimates put some other structures of this formula higher, so one may still be lower. They rest partly on a stored DFT result in the DFT code's r²SCAN+rVV10, shifted by a fit to the scale of the DFT code's r²SCAN, and partly on a structure that a learned potential relaxed, and DFT didn't.", "Without spin–orbit coupling, a wide gap in r²SCAN of an oxide of Bi is typically within about 10% of the measured edge of absorption."]}, "run_times": {"this_property": ["r²SCAN relaxation in a fixed cell, 6 runs (20 atoms, 144 k-points): from 14 s (3 steps) to 27 s (6 steps) on 16 vCPUs (AMD EPYC), summing to 2.1 min.", "r²SCAN DFPT Γ-point phonons with their ground state, 3 runs (20 atoms, 72 k-points): 36 to 59 s each on 16 vCPUs (AMD EPYC), summing to 2.5 min.", "Together these used 74 vCPU-minutes."]}}